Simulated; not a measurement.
{"material": "amorphous C₄₂Si₃₅H₂₃ at 2.383 g/cm³", "nominal_atomic_percent": {"C": 42.0, "H": 23.0, "Si": 35.0}, "how_its_cells_were_made": "Learned potentials (NEPs) cooled 6 melts of about 122 atoms (starting temperature 3800 to 3900 K) at 8.2 to 33 K/ps, at the stated density. Of several coolings of each, the amorphous one of lowest energy was annealed by the learned potential PET-MAD. The amorphous ones were 6 from the NEP fitted to PBEsol. VASP, in r²SCAN+rVV10 without spin, then relaxed each glass's atoms at 0 K. Springs hindered gas molecules from forming while it was hot. The density is an input. So fast a quench leaves far more dangling bonds than a real film has, and the composition may really crystallise or unmix.", "cell": "Number 6 of 6. One cell's values scatter about the glass's.", "atoms_in_the_cell": {"C": 51, "H": 28, "Si": 43}, "structure": {"method": "A learned potential's quench, last relaxed in r²SCAN+rVV10 by our DFT code.", "cubic_cell_side_angstrom": 10.88, "positions_angstrom": {"C": [[2.89, 6.33, 5.98], [7.58, 0.06, 6.76], [7.88, 9.22, 1.17], [0.67, 3.17, 1.87], [7.31, 5.66, 4.18], [4.42, 0.57, 7.67], [9.93, 6.8, 5.2], [7.82, 1.87, 9.62], [8.32, 8.45, 7.32], [9.36, 2.34, 6.63], [2.18, 9.35, 8.2], [10.6, 10.04, 6.02], [6.02, 6.84, 1.76], [8.07, 9.08, 4.33], [4.45, 1.11, 4.54], [4.38, 6.99, 3.83], [1.46, 1.35, 7.52], [5.6, 5.85, 6.64], [6.24, 1.63, 1.11], [10.1, 10.8, 8.84], [6.87, 2.99, 5.62], [3.07, 4.23, 3.73], [9.67, 3.84, 4.06], [1.38, 1.79, 4.56], [7.33, 2.78, 8.53], [8.33, 0.88, 2.91], [9.02, 6.73, 2.43], [3.0, 8.28, 1.45], [0.3, 7.15, 7.78], [0.46, 6.51, 0.53], [2.77, 9.89, 4.12], [0.85, 4.27, 6.33], [3.72, 3.23, 6.42], [3.21, 2.6, 9.62], [8.73, 5.21, 6.88], [2.93, 4.82, 0.77], [4.25, 10.7, 0.03], [2.37, 9.91, 5.61], [2.87, 5.41, 8.54], [3.22, 1.64, 1.89], [10.37, 3.19, 8.97], [1.45, 6.8, 3.1], [0.06, 9.14, 2.75], [1.57, 0.05, 10.64], [9.55, 0.84, 3.55], [8.68, 3.98, 1.31], [0.31, 4.14, 9.87], [4.66, 4.05, 3.66], [5.46, 9.9, 2.76], [5.14, 9.04, 5.95], [2.31, 8.4, 9.44]], "H": [[5.75, 2.32, 0.42], [7.21, 9.61, 0.39], [7.81, 8.37, 8.29], [5.1, 10.52, 10.26], [0.13, 5.13, 9.44], [10.44, 8.58, 10.02], [4.4, 6.78, 10.38], [7.71, 2.4, 10.56], [0.68, 0.16, 0.37], [7.26, 0.93, 9.66], [0.69, 2.36, 1.12], [4.26, 2.93, 9.8], [4.52, 7.67, 8.21], [8.9, 9.48, 0.88], [4.86, 0.35, 8.64], [5.23, 0.82, 7.0], [6.0, 6.3, 7.56], [10.8, 7.35, 4.85], [10.77, 9.9, 1.97], [8.0, 4.44, 0.57], [4.88, 3.41, 2.79], [6.74, 0.9, 0.48], [7.01, 3.18, 3.13], [6.37, 3.29, 8.71], [9.98, 1.43, 0.2], [4.03, 4.9, 0.69], [8.07, 6.82, 10.71], [9.79, 10.13, 9.65]], "Si": [[7.35, 9.98, 2.83], [7.51, 1.81, 6.97], [9.65, 1.56, 9.64], [10.6, 4.44, 0.76], [2.22, 3.4, 5.25], [2.54, 3.49, 2.09], [4.84, 0.52, 1.68], [3.22, 1.99, 7.79], [2.31, 4.23, 9.92], [7.1, 9.33, 6.08], [2.16, 6.5, 1.34], [0.19, 2.71, 7.32], [1.57, 5.85, 7.2], [8.85, 3.73, 7.95], [9.45, 7.0, 7.0], [10.72, 7.3, 2.17], [8.63, 4.97, 2.92], [4.63, 10.13, 4.41], [7.71, 7.33, 1.2], [1.07, 8.81, 6.76], [7.09, 4.96, 5.89], [5.67, 5.77, 3.28], [1.11, 10.86, 8.81], [8.61, 2.72, 5.02], [1.14, 0.45, 5.91], [7.65, 2.43, 2.02], [2.75, 6.07, 4.13], [3.94, 5.02, 6.98], [2.8, 0.93, 3.61], [2.82, 9.46, 0.02], [2.97, 1.21, 0.03], [10.82, 2.4, 3.46], [3.67, 9.88, 7.0], [1.91, 8.7, 2.98], [4.73, 8.07, 2.31], [0.58, 7.56, 9.71], [9.19, 10.19, 7.29], [4.59, 7.24, 5.65], [9.88, 9.89, 4.26], [3.57, 7.04, 9.17], [8.45, 7.23, 4.12], [10.14, 4.96, 5.53], [5.07, 2.77, 5.06]]}}, "density": {"method": "It's an input.", "g_per_cm3": 2.38}, "pressure": {"method": "The static pressure at that density, in r²SCAN+rVV10 by our DFT code.", "known_error": "It was within 1.5 GPa of VASP's in 19 films. It depends on the quench, and isn't a prediction of a deposited film's stress.", "gpa": -4.3}, "thermal_conductivity": {"method": "Calculated by the harmonic theory of Allen and Feldman, in r²SCAN+rVV10 without spin, by our plane-wave PAW DFT code. That relaxed the cell's atoms again at its volume, to 0.003 eV/Å, and found its force constants by perturbation theory, at 500 eV and the k-point (¼, ¼, ¼). They were interpolated to 4×4×4 wavevectors. The long-ranged forces of the Born charges are left out in this cell, where the filled and empty levels at that k-point, which may be a defect's, lie within 0.5 eV, and the levels there are smeared by 0.05 eV. A mode's diffusivity sums its couplings to the others by the heat flux, and we gave that sum's delta function a Gaussian's standard deviation of 1.8 meV, which is four spacings of the lower half of the modes. The modes have Bose–Einstein statistics, and the structure is frozen at every temperature. Anharmonicity, the long free paths of sound waves, any electrons' heat and a film's interfaces are left out.", "known_error": "It failed its check, and can read far too low. For 17 films of silicon nitride, silicon and carbon at room temperature, it gave a median 0.7 of the measured value, and 0.4 to 1.0 for eight in ten. It told them apart no better than one constant does. Hydrogenated silicon came out at a third of the measured value, and a bulk diamond-like carbon at under a tenth. Three carbon films read 0.8 to 1.5 at room temperature, and 0.4 to 0.9 at 100 K.", "cautions": ["Some of these results are doubtful; see the notes after them."], "at_300_k_w_per_m_k": 1.02, "along_x_y_and_z_at_300_k_w_per_m_k": [0.971, 1.22, 0.877], "by_temperature_w_per_m_k": {"100 K": 0.416, "150 K": 0.649, "200 K": 0.818, "250 K": 0.937, "300 K": 1.02, "400 K": 1.13, "500 K": 1.19, "600 K": 1.22}, "notes_on_the_results": {"cautions": ["In this cell, halving or doubling the Gaussian changes the value at 100 K by 20%."]}}, "run_times": ["r²SCAN+rVV10 relaxation, perturbation theory and Allen–Feldman sums in our DFT code (122 atoms): 711 s on 16 vCPUs (AMD EPYC)."]}